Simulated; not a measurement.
{"formula": "AgAu2Bi", "space_group": "P4/mmm", "property": "Mössbauer parameters", "of": {"nucleus": "197Au"}, "method": {"name": "r²SCAN", "program": "dft", "known_error": "Those of linear gold(I) were 11 to 38% too small, and those of square-planar gold(III) up to 1.9 mm/s off, most of all where the measured one is near zero."}, "notes": ["Spin–orbit coupling is left out, which can move the gradients at and beside Au and Bi. In our tests it moved some heavy elements' by next to nothing, and Bi's in Bi₂Se₃ by over half."], "values": {"sites": {"Au": {"isomer_shift_mm_per_s": null, "quadrupole_splitting_mm_per_s": -1.09, "Vzz_1e21_V_per_m2": -10.3, "asymmetry": 0, "Vzz_axis": "along c (towards a neighbouring Au)"}}}, "structure": {"cell": {"a": 3.638, "c": 6.213}, "sites": [["Ag", "1a", 0, 0, 0], ["Au", "2h", 0.5, 0.5, 0.226], ["Bi", "1b", 0, 0, 0.5]], "relaxed_in": "r²SCAN", "starting_structure": "a calculated one from the Alexandria database"}, "ground_state": {"method": "r²SCAN", "program": "dft", "energy_above_hull_meV_per_atom": 116, "magnetic_order": "none"}, "notes_on_the_results": {"notes": ["The parameters are for atoms at rest. Velocities are for the γ ray of 77.3 keV. The splitting has the sign of eQVzz, for the ground level's tabulated quadrupole moment Q of +547 mb (Stone, IAEA, INDC(NDS)-0833, 2021).", "At Au the isomer shift comes out as +1.58 mm/s.", "By Löwdin's projections in the DFT code, Au's d orbitals hold 9.76 electrons, and dxy + dx²−y² − (dxz + dyz)/2 − dz² is +0.01, with z along the axis of Vzz. These counts move charge from anions to cations, so they compare only between sites with like neighbours, and to about 0.03 electron. A positive imbalance makes Vzz more positive, but uneven p orbitals, which aren't counted, often outweigh it.", "The isomer shift is against a source in Pt, from the density at the nucleus by a straight line that is fitted to the measured shifts of 12 sites. It misses those by nearly a fifth of their range, so the shift isn't given as a value."]}, "run_times": {"this_property": ["r²SCAN single point with electric field gradients (4 atoms, 12,288 k-points): 68 s on 4 vCPUs (Intel Xeon).", "r²SCAN single point with electric field gradients on a coarser k-mesh as a check (4 atoms, 4,608 k-points): 58 s on 4 vCPUs (Intel Xeon).", "r²SCAN single point (4 atoms, 2,592 k-points): 21 s on 4 vCPUs (AMD EPYC).", "Together these used 9.8 vCPU-minutes."]}}